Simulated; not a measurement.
{"formula": "K2NaCa2TiSi7O19(OH)", "space_group": "P-1", "property": "refractive index and optical absorption", "method": {"name": "r²SCAN by independent particles, moved to HSE06's gap, without excitons, local fields, phonons or spin–orbit coupling", "program": "dft", "known_error": "In our tests on 54 crystals with direct gaps over 1.2 eV, it missed the refractive index measured below the gap by 3% on average, while Abbe numbers were about a quarter too high, and absorption near the edge was often only half the measured."}, "notes": ["The onsets share the error of HSE06's gap. In our tests on 35 oxides of early transition metals to which it gave over 4 eV, HSE06's gap was always wider than the measured one, mostly an edge of absorption, by 1.0 eV on average.", "Coordinates of k are in the reciprocal axes of the conventional cell.", "The remaining notes are on the crystal's structure and ground state.", "In a wide-gap oxide of Ti, V, Nb, Ta, Mo or W, the gap in r²SCAN is typically 0 to 15% below the measured edge of absorption, by our tests."], "structure": {"cell": {"a": 7.067, "b": 10.408, "c": 12.172, "alpha": 92.67, "beta": 90.61, "gamma": 99.13}, "sites": [["K", "2i", 0.218, 0.3361, 0.0982], ["K", "2i", 0.2733, 0.5513, 0.6514], ["Na", "2i", 0.3893, 0.0219, 0.8909], ["Ca", "2i", 0.0886, 0.8795, 0.4069], ["Ca", "2i", 0.4096, 0.1247, 0.5799], ["Ti", "2i", 0.1022, 0.9863, 0.0999], ["H", "2i", 0.2993, 0.7409, 0.8284], ["Si", "2i", 0.0039, 0.3163, 0.8181], ["Si", "2i", 0.1259, 0.8695, 0.6916], ["Si", "2i", 0.1965, 0.3159, 0.4156], ["Si", "2i", 0.2659, 0.6029, 0.3508], ["Si", "2i", 0.2805, 0.7244, 0.0094], ["Si", "2i", 0.4239, 0.1284, 0.2992], ["Si", "2i", 0.4323, 0.31, 0.8137], ["O", "2i", 0.0039, 0.7242, 0.656], ["O", "2i", 0.0503, 0.9194, 0.8067], ["O", "2i", 0.0585, 0.8349, 0.2144], ["O", "2i", 0.068, 0.5933, 0.2766], ["O", "2i", 0.0895, 0.6439, 0.0651], ["O", "2i", 0.1181, 0.0986, 0.986], ["O", "2i", 0.126, 0.9659, 0.5932], ["O", "2i", 0.1876, 0.2574, 0.5336], ["O", "2i", 0.2324, 0.368, 0.8307], ["O", "2i", 0.239, 0.475, 0.4256], ["O", "2i", 0.27, 0.6725, 0.8805], ["O", "2i", 0.2894, 0.8785, 0.0271], ["O", "2i", 0.3046, 0.7317, 0.4276], ["O", "2i", 0.3348, 0.0826, 0.1799], ["O", "2i", 0.3419, 0.836, 0.7172], ["O", "2i", 0.3672, 0.2721, 0.3381], ["O", "2i", 0.3778, 0.0299, 0.3962], ["O", "2i", 0.4093, 0.1678, 0.7613], ["O", "2i", 0.4379, 0.5836, 0.2641], ["O", "2i", 0.4679, 0.6737, 0.0627]], "relaxed_in": "r²SCAN", "starting_structure": "a measured one from the Crystallography Open Database"}, "values": {"refractive_index_at_long_wavelengths": 1.61, "electronic_permittivity": 2.6, "refractive_index_at_589_nm": 1.63, "refractive_index_at_589_nm_by_polarisation": {"at 14° from a": 1.62, "nearly perpendicular to the ac plane": 1.62, "at 14° from c": 1.65}, "birefringence_at_long_wavelengths": 0.031, "birefringence_at_589_nm": 0.034, "abbe_number": 53, "onset_of_direct_absorption_at_1_per_μm_eV": 5.36, "onset_above_band_gap_eV": 0.0, "onset_of_direct_absorption_at_10_per_μm_eV": 5.39, "direct_absorption_at_589_nm_per_μm": 0, "efficiency_of_an_ideal_solar_cell_0.5_μm_thick_by_direct_absorption_percent": 0.0}, "ground_state": {"method": "r²SCAN", "program": "dft", "energy_above_hull_meV_per_atom": 0, "magnetic_order": "none"}, "notes_on_the_results": {"notes": ["Every transition is moved up by 1.34 eV, which makes the least direct gap 5.36 eV, as in HSE06. That is also its band gap.", "The transition across r²SCAN's least direct gap, at the zone-boundary point k = (0.5, −0.5, 0.5), is weak: its Kane energy 2|p|²/m is 0.24 eV, as a mean over polarisations. That is summed over the 2 transitions within about 0.03 eV of the lowest. No transition at that point up to 3.0 eV higher has a mean Kane energy of 1 eV. But absorption is strong just above that gap, so the transition across the least direct gap doesn't describe the edge.", "Some polarisation reaches 1 per μm at 5.36 eV, and at 5.69 eV all of them do, a spread of 0.33 eV. The first polarisation lies at 22° from c and the last at 14° from b, 87° apart.", "Up to 12 eV, the mean ε₂, smoothed by 0.1 eV, has peaks of 1.2 at 6.1 eV and 1.4 at 8.7 eV."]}, "run_times": {"this_property": ["HSE06 single point with band energies (68 atoms, 8 k-points, bands at 6 k-points): 70 s on 32 vCPUs (Intel Xeon).", "r²SCAN single point with independent-particle optics (68 atoms, 24 k-points, 431 bands, k·p interpolation between the k-points): 98 s on 16 vCPUs (AMD EPYC).", "r²SCAN single point with independent-particle optics (68 atoms, 24 k-points, 1 k-point for the optics, 143 empty bands): 58 s on 16 vCPUs (AMD EPYC).", "Together these used 79 vCPU-minutes."]}}